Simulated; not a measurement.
{"formula": "RbKGeTeSe2", "space_group": "C2/m", "property": "orbital make-up of the electronic states", "method": {"name": "r²SCAN+rVV10, with Löwdin's projections of the states", "program": "our DFT code", "known_error": "In our tests on 61 crystals, our DFT code and VASP agreed within 0.05 eV on a centre and 1 point on a share nine times in ten, but another choice of orbitals often changes a share by 10 to 60% of itself, and typically moves a centre by 0.1 eV, or by 0.3 for an early metal's d and 0.7 for a metal's p."}, "notes": ["Our DFT code projects the states on free atoms' orbitals, made orthogonal by Löwdin's method, and our own script averages over energy, so counts and shares are approximate.", "A shell's centre is the mean energy of the middle 80% of its filled states, over all its element's atoms, and its marks are the means around their 10% and 90% points. Its count includes its share of the bonds, so a formally empty shell has one too.", "Energies are from the valence-band top, and states are counted down to −17 eV. A shell may have gaps between its marks, so its centre is a mean and needn't be a level. Weight in a distant band can pull a mark far out, and the centre too.", "The shares of the highest filled and the lowest empty state are means over any states that are degenerate with them. Those within 0.3 eV can differ, since a flatter band nearby can outweigh that state.", "The rest of the states lies in shells that aren't named, such as most elements' outer s, or in no orbital, as between the atoms. Most metals' empty p shells aren't projected on, so their neighbours' counts and shares take in part of that weight.", "These states are calculated without spin–orbit coupling, which would split Rb 4p, Se 4p and Te 5p.", "The remaining notes are on the crystal's structure and ground state.", "Without spin–orbit coupling, a narrow gap in r²SCAN+rVV10 of a compound of Sb, Te, Hg or Tl can be too wide as well as too narrow."], "structure": {"cell": {"a": 13.63, "b": 7.382, "c": 9.716, "beta": 120.83}, "sites": [["Rb", "4i", 0.0931, 0, 0.3873], ["K", "4i", 0.3299, 0, 0.1836], ["Ge", "4i", 0.3713, 0, 0.8035], ["Te", "4g", 0, 0.2395, 0], ["Se", "4i", 0.1962, 0, 0.7866], ["Se", "4i", 0.3851, 0, 0.5762]], "relaxed_in": "r²SCAN+rVV10", "starting_structure": "a calculated one from the Open Quantum Materials Database"}, "values": {"filled_shells": {"Rb 4p": {"electrons_per_atom": 6.0, "centre_eV": -10.9, "lower_mark_eV": -11.1, "upper_mark_eV": -10.7}, "K 3p": {"electrons_per_atom": 6.0, "centre_eV": -13.88, "lower_mark_eV": -14.0, "upper_mark_eV": -13.8}, "Ge 4s": {"electrons_per_atom": 1.3, "centre_eV": -9.5, "lower_mark_eV": -13.4, "upper_mark_eV": -6.8}, "Ge 4p": {"electrons_per_atom": 2.4, "centre_eV": null, "lower_mark_eV": null, "upper_mark_eV": -2.5}, "Te 5s": {"electrons_per_atom": 1.8, "centre_eV": -10.61, "lower_mark_eV": -12.2, "upper_mark_eV": -5.7}, "Te 5p": {"electrons_per_atom": 4.4, "centre_eV": -2.1, "lower_mark_eV": -5.2, "upper_mark_eV": -0.5}, "Se 4p": {"electrons_per_atom": 4.8, "centre_eV": -1.68, "lower_mark_eV": -4.3, "upper_mark_eV": -0.7}}, "shares_within_0.3_eV_of_the_valence_band_top_percent": {"Te 5p": 59, "Se 4p": 33, "Ge 4p": 4, "Te 5s": 2, "the rest": 3}, "shares_within_0.3_eV_of_the_conduction_band_bottom_percent": {"Te 5p": 31, "Ge 4s": 23, "Se 4p": 18, "Ge 4p": 13, "the rest": 16}, "shares_of_the_highest_filled_state_percent": {"Te 5p": 62, "Se 4p": 31, "Ge 4p": 3, "Te 5s": 2, "the rest": 2}, "shares_of_the_lowest_empty_state_percent": {"Te 5p": 31, "Ge 4s": 22, "Ge 4p": 14, "Se 4p": 13, "the rest": 20}}, "ground_state": {"method": "r²SCAN+rVV10", "program": "our DFT code", "energy_above_hull_meV_per_atom": 45, "magnetic_order": "none"}, "notes_on_the_results": {"notes": ["Part of Ge 4p lies far down, among the s bands, which pull its lower mark down to −12.1 eV, and can pull its centre too, which comes out at −5.12 eV, so neither is given as a value.", "The highest energy at which Rb 4p holds most of the states is −10.61 eV, with no empty range between that and the next filled states. The highest energy at which K 3p holds most of the states is −13.81 eV, and the next band begins 0.35 eV above that."]}, "run_times": {"this_property": ["Our DFT code, r²SCAN+rVV10 single point with density of states (12 atoms, 5×5×5 k-mesh, 9×9×9 k-mesh for the density of states): 94 s on 16 vCPUs (Intel Xeon)."]}}